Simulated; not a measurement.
{"formula": "EuHg3", "space_group": "P6_3/mmc", "property": "a calculation that gave no result", "of": {"calculation": "a search for hops in a learned potential", "settings": {"ion": "Hg", "by": "interstitial"}}, "method": {"name": "a search for hops in a learned potential, for the crystal as relaxed in r²SCAN", "program": "UPET 0.3.1, and the DFT code"}, "notes": ["The remaining notes are on the crystal's structure and ground state.", "r²SCAN puts Eu's filled 4f levels too high, which narrows the gap of a compound of divalent Eu or closes it, and its volume can be 5% too small.", "r²SCAN can choose the wrong magnetic order in a metal."], "structure": {"cell": {"a": 6.841, "c": 5.122}, "sites": [["Eu", "2c", "1/3", "2/3", 0.25], ["Hg", "6h", 0.8407, 0.6814, 0.25]], "relaxed_in": "r²SCAN", "starting_structure": "a calculated one from the Materials Project"}, "ground_state": {"method": "r²SCAN", "program": "dft", "energy_above_hull_meV_per_atom": 0, "magnetic_order": "antiferromagnetic"}, "notes_on_the_results": {"notes": ["No barrier is given for interstitial Hg, since the search in the learned potential failed to reach the saddle of a hop that may decide the barrier. So DFT had no sound path to calculate. The search ran in the learned potential PET-OMat, in a supercell of 48 atoms that repeats every 11.8 Å, with the crystal's lattice held. The interstitial and its saddles were then relaxed again in a cell of 288 atoms (20.8 Å), whose energies are given. The interstitial can rest in several forms. Form A is at (0.00, 0.00, 0.00), with 6 Hg at 2.79 to 2.84 Å and 6 Eu at 3.98 to 4.32 Å. Form B, which is 0.16 eV higher, is spread out, with 3 Hg atoms off their sites in place of 2, whose sites span 3.57 Å. Form C, which is 0.16 eV higher, is a pair of Hg atoms 2.71 Å apart that share one Hg site. Energies are counted from the interstitial's lowest form. The interstitial's lowest hop is one from form B to form C, of 0.94 Å, with its saddle at 0.17 eV. Of 10 candidate hops, 1 was followed to a saddle. Halfway along, and roughly relaxed by the potential in the smaller cell, one hop whose saddle wasn't reached lies at 0.06 eV (though its saddle is probably over 0.15). The search broke down there, so that is no result. Every barrier, place, length and energy here, but the perfect crystal's, comes from structures that the learned potential relaxed and DFT didn't. Fixed settings of the search for hops, unless a run says otherwise: BFGS relaxes the defect's forms to 0.015 eV/Å or for 150 steps, whichever comes first. Each hop is first relaxed halfway along, in up to 5 of the roomiest ways past the atoms in between. Only hops that may bear on a barrier, and a few more, get a band, by one of those ways. Another way gets one only if its middle lies below that band's top, so a lower way can be missed. A band starts with 5 to 9 images between its ends, and has springs of 1 eV/Å² and the improved tangent. FIRE moves it to 0.3 eV/Å or for 25 steps, and then, with its top image climbing and looser limits for the others, to 0.04 eV/Å or for 80 steps. A band that passes a resting place is split there. A top image that hasn't settled is then moved on its own, by BFGS. A hop is given up if its ends relax to other places, if over 0.12 eV/Å is left on its top image, or if an atom jumps over 2.2 Å between images. In a larger cell BFGS relaxes each form and saddle to 0.01 eV/Å or for 110 steps, with a saddle kept from moving along its unstable mode, or along its band if none is found. It counts as lost there if its fastest atom's distance to one of its 4 nearest neighbours changes by over 0.3 Å. Any band still running 120 minutes into the search is stopped, and so is any relaxation at 180 minutes. Fixed settings of the denser bands in PET-OMat: up to 12 hops that still have no saddle, and may decide the easiest path or the barrier that was asked for, get such bands from two starts, and keep the lower. Those have 7 to 35 images between their ends, whatever number the run has set, and springs of 5 eV/Å². FIRE moves them whole for up to 250 steps, and only then do their top images climb, by BFGS. They are given up 220 minutes into the search, and in this potential the search's other two limits on time are 180 minutes longer than usual. Within one search, any second potential only recalculates the energies, with no atom moved, and its figures aren't given here."]}, "run_times": {"this_calculation": ["The learned potential PET-OMat, relaxations and nudged elastic bands for an interstitial's hops, then single points of the smaller cell in MACE-MPA-0 (49 atoms, at least 1 path, minima and saddles relaxed again with 289 atoms): 83 s on 16 vCPUs (AMD EPYC)."]}}